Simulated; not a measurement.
{"series": "Thermal ALD from Ni(EtCp)2 and AlCl3 and then H2", "what_changes": "the film or its face", "about": "These values are gathered from the members' own records, and the series may have further members that aren't given here. A pair of members is compared in the methods that have both. The methods disagree on it if two put it in opposite orders, each by more than any stated margin, and it's otherwise too close to tell if one is within that margin. Signs are counted likewise. A percentage is null where the mean size is within the margin. Agreement between methods doesn't show that they're right.", "quantities": [{"quantity": "the lowest temperature at which one dose of the precursor by itself leaves a C atom a nm² in broken ligands, in K", "methods_and_checks": ["Our own mean-field simulations of thermal ALD on one face of the film, every 25 °C from 50 to 650 °C, with rate constants from plane-wave DFT: rev-vdW-DF2's structures and vibrations, and each functional's single points. Doses are 10 Pa of the precursor for 2 s and 100 Pa of each co-reactant for 10 s. optB88-vdW is close kin to rev-vdW-DF2, and RPBE has no dispersion, which can give a molecule a false barrier to landing. The model has only the film's own surface and buries free carbon only where a quantity says so, so it can miss the decomposition that ends a real window. It assumes that by-products never return, so that an uphill cycle can run, that a dose of Si or B limits itself, and that just one layer of a compound film can react in a cycle, and mixes freely. It also assumes that H and a co-reactant's own species don't crowd the precursor's, though in DFT's layers they do. Many windows rest on that, so a note gives rev-vdW-DF2's value with shared crowding where it differs. Each cycle has its own list of steps, whose choice can change a carbon-bearing precursor's growth hundreds of times, and decide whether there is any. A full layer can jam, since a step's products need their whole size in it, which can give a false lack of growth. Growth can be very sensitive to those sizes: making one residue 7% smaller cut one cycle's a hundredfold, and giving fragments that differ only in H their own sizes, in place of one, moved some onsets by over 200 K, in several functionals alike. Growth counts as the film's where it's near its composition, the precursor doesn't go on depositing with its residues, and no one foreign solid stays favoured, with over one atom a nm² of its foreign elements on the face, through all the doses (in unlimited growth, the precursor's) of the last cycle, or of most of the last ones where they swing. One usually is after some dose, so a real film may be impure. Growth doesn't count as self-limited where a longer dose of the precursor, or of a co-reactant with Al or Zn, was found to raise the deposit steeply, to several layers. All four functionals put every checked deposition from a halide, a carbonyl or RuO4 too far uphill, by about half of its enthalpy's mean size, so a lack of growth, or etching, may be false even where they agree. This model missed our pass mark against published processes (70% of each outcome right, and temperatures within 50 K, better than guessing their median and 75% in order). So did an earlier version, whose cases guided its changes. It ran at its own doses, on flat faces, and is fitted to no case, but wasn't built blind to any. Growth counted, self-limited or not, at any temperature that the paper tried, unless one foreign solid stayed favoured. The figures are rev-vdW-DF2's. Its new cases are too few for a pass. Of 6 processes that grew the metal, it grew it in 3, but all of those are just old cases with one more dose. In 6 that grew an oxide or a nitride, it grew no metal, but nothing else either. For 7 precursors, its temperatures of decomposition were a mean 219 K from the published ones (42% of the absolute temperature; +162 K with its sign), or 120 K (23%; +40 K) if their carbon can become graphite, against 85 K for guessing their median. Many of the published ones are only upper bounds, and one is disputed. On the old cases, which are no test of the changes, it grew the metal in 19 of the 24 that did (RPBE in 4, and rev-vdW-DF2 in 2 if every adsorbate crowds every other), and wrongly in 3 of the 11 that didn't. It was off by 78 K (16%; +58 K) in 18 lowest reported temperatures of growth, against 47 K for guessing, and by 267 K (50%; +255 K) in 8 of decomposition, or 126 K (24%; +37 K) with graphite, against 86 K. Temperatures outside 50 to 650 °C count as those ends, and without graphite 9 of the 15 precursors didn't decompose below 650 °C. Most of the processes that grew the metal burn the ligands of Ru, Rh or Ir, and none confirms the model's growth from a chloride, or of a silicide or an aluminide. The model also missed our pass mark on published processes for Co, Cu, Ni, Pt, W and four nitrides, with no silicide or aluminide among them. They were listed beforehand, but the model was then changed after runs on closely related cycles, and a few weren't calculated. In rev-vdW-DF2 it grew the metal in 13 of 15 that did (7 if every adsorbate crowds every other, and 4 in RPBE), though two of those were only a Cu precursor's own decomposition. The count stayed at 13 until more of nitrogen's steps were added, which made it 14, but that came after these results had been seen, so the gain is no test. It grew the metal in just 2 of 12 more that had been set aside as poorer tests. It grew a conducting nitride in 2 of 10 that did, and only from 450 °C. Of 28 that gave an oxide, another nitride or nothing, it wrongly grew the conductor in 11 (4 with that crowding), and nothing in 14. With O₂ or O₃ as the only co-reactant, all 12 processes of Co, Cu, Ni and W really gave oxides, but it gave the metal in 7. It was off by a mean 122 K (23% of the absolute temperature; +89 K with its sign) in 11 lowest reported temperatures of growth, most of all on the nitrides, against 79 K for guessing their median. In 11 temperatures of decomposition, many only bounds and none on Cu or Ni, it was off by 264 K (51%; +264 K), or 135 K (26%; +84 K) with graphite, against 66 K. Those figures count as 650 °C the 2 that didn't grow below that, and the 7 that didn't decompose (1 with graphite)."], "members": [{"member": "NiAl(100)", "note": "Perhaps lower in rev-vdW-DF2, r²SCAN+rVV10, optB88-vdW and RPBE. The precursor's carbon has no sink in the model's main runs, so any that stays shuts the face, and limits the growth by assumption. A lack of deposition by the precursor alone, or a window's upper end, is therefore no sign that it's stable. In the other limit, if its carbon can also become graphite with no barrier, which may be too easy, the precursor alone first goes on depositing at 400 °C in rev-vdW-DF2. Only bare C atoms and chains become graphite, so any other fragments can jam the face, and delay that by over 100 K.", "rev-vdW-DF2": 323.0, "r²SCAN+rVV10": 323.0, "optB88-vdW": 323.0, "RPBE": 323.0}, {"member": "NiAl(110)", "note": "None up to 923 K in rev-vdW-DF2 and RPBE. Perhaps lower in r²SCAN+rVV10. Any metal from the precursor by itself grows at this compound face's rates, though it would soon cover the face, so such growth may be false. The precursor's carbon has no sink in the model's main runs, so any that stays shuts the face, and limits the growth by assumption. A lack of deposition by the precursor alone, or a window's upper end, is therefore no sign that it's stable. In the other limit, if its carbon can also become graphite with no barrier, which may be too easy, the precursor alone first goes on depositing at 225 °C in rev-vdW-DF2. Only bare C atoms and chains become graphite, so any other fragments can jam the face, and delay that by over 100 K.", "r²SCAN+rVV10": 323.0, "optB88-vdW": 498.0}, {"member": "Ni₂Al₃(10-11)", "note": "None up to 923 K in RPBE. Perhaps lower in rev-vdW-DF2 and optB88-vdW. The precursor's carbon has no sink in the model's main runs, so any that stays shuts the face, and limits the growth by assumption. A lack of deposition by the precursor alone, or a window's upper end, is therefore no sign that it's stable. In the other limit, if its carbon can also become graphite with no barrier, which may be too easy, the precursor alone first goes on depositing at 400 °C in rev-vdW-DF2. Only bare C atoms and chains become graphite, so any other fragments can jam the face, and delay that by over 100 K.", "rev-vdW-DF2": 323.0, "r²SCAN+rVV10": 348.0, "optB88-vdW": 323.0}], "agreement": {"margin": 25.0, "all methods but RPBE": {"on_each_member's_sign": {"agree": 3, "disagree": 0}, "on_each_pair's_order": {"agree": 0, "disagree": 0, "too_close_to_tell": 3}}, "all methods": {"on_each_member's_sign": {"agree": 3, "disagree": 0}, "on_each_pair's_order": {"agree": 0, "disagree": 0, "too_close_to_tell": 3}}, "optB88-vdW against r²SCAN+rVV10": {"on_each_member's_sign": {"agree": 3, "disagree": 0}, "on_each_pair's_order": {"agree": 0, "disagree": 0, "too_close_to_tell": 3}, "mean_difference": 50.0, "mean_absolute_difference_as_percent_of_the_mean_size": 20.1, "mean_absolute_difference_in_changes_between_members_as_percent_of_their_mean_size": null}, "rev-vdW-DF2 against r²SCAN+rVV10": {"on_each_member's_sign": {"agree": 2, "disagree": 0}, "on_each_pair's_order": {"agree": 0, "disagree": 0, "too_close_to_tell": 1}, "mean_difference": -12.5, "mean_absolute_difference_as_percent_of_the_mean_size": 3.7, "mean_absolute_difference_in_changes_between_members_as_percent_of_their_mean_size": null}}}, {"quantity": "the lowest temperature at which the precursor by itself goes on depositing if its carbon can also become graphite with no barrier, in K", "methods_and_checks": ["Our own mean-field simulations of thermal ALD on one face of the film, every 25 °C from 50 to 650 °C, with rate constants from plane-wave DFT: rev-vdW-DF2's structures and vibrations, and each functional's single points. Doses are 10 Pa of the precursor for 2 s and 100 Pa of each co-reactant for 10 s. optB88-vdW is close kin to rev-vdW-DF2, and RPBE has no dispersion, which can give a molecule a false barrier to landing. The model has only the film's own surface and buries free carbon only where a quantity says so, so it can miss the decomposition that ends a real window. It assumes that by-products never return, so that an uphill cycle can run, that a dose of Si or B limits itself, and that just one layer of a compound film can react in a cycle, and mixes freely. It also assumes that H and a co-reactant's own species don't crowd the precursor's, though in DFT's layers they do. Many windows rest on that, so a note gives rev-vdW-DF2's value with shared crowding where it differs. Each cycle has its own list of steps, whose choice can change a carbon-bearing precursor's growth hundreds of times, and decide whether there is any. A full layer can jam, since a step's products need their whole size in it, which can give a false lack of growth. Growth can be very sensitive to those sizes: making one residue 7% smaller cut one cycle's a hundredfold, and giving fragments that differ only in H their own sizes, in place of one, moved some onsets by over 200 K, in several functionals alike. Growth counts as the film's where it's near its composition, the precursor doesn't go on depositing with its residues, and no one foreign solid stays favoured, with over one atom a nm² of its foreign elements on the face, through all the doses (in unlimited growth, the precursor's) of the last cycle, or of most of the last ones where they swing. One usually is after some dose, so a real film may be impure. Growth doesn't count as self-limited where a longer dose of the precursor, or of a co-reactant with Al or Zn, was found to raise the deposit steeply, to several layers. All four functionals put every checked deposition from a halide, a carbonyl or RuO4 too far uphill, by about half of its enthalpy's mean size, so a lack of growth, or etching, may be false even where they agree. This model missed our pass mark against published processes (70% of each outcome right, and temperatures within 50 K, better than guessing their median and 75% in order). So did an earlier version, whose cases guided its changes. It ran at its own doses, on flat faces, and is fitted to no case, but wasn't built blind to any. Growth counted, self-limited or not, at any temperature that the paper tried, unless one foreign solid stayed favoured. The figures are rev-vdW-DF2's. Its new cases are too few for a pass. Of 6 processes that grew the metal, it grew it in 3, but all of those are just old cases with one more dose. In 6 that grew an oxide or a nitride, it grew no metal, but nothing else either. For 7 precursors, its temperatures of decomposition were a mean 219 K from the published ones (42% of the absolute temperature; +162 K with its sign), or 120 K (23%; +40 K) if their carbon can become graphite, against 85 K for guessing their median. Many of the published ones are only upper bounds, and one is disputed. On the old cases, which are no test of the changes, it grew the metal in 19 of the 24 that did (RPBE in 4, and rev-vdW-DF2 in 2 if every adsorbate crowds every other), and wrongly in 3 of the 11 that didn't. It was off by 78 K (16%; +58 K) in 18 lowest reported temperatures of growth, against 47 K for guessing, and by 267 K (50%; +255 K) in 8 of decomposition, or 126 K (24%; +37 K) with graphite, against 86 K. Temperatures outside 50 to 650 °C count as those ends, and without graphite 9 of the 15 precursors didn't decompose below 650 °C. Most of the processes that grew the metal burn the ligands of Ru, Rh or Ir, and none confirms the model's growth from a chloride, or of a silicide or an aluminide. The model also missed our pass mark on published processes for Co, Cu, Ni, Pt, W and four nitrides, with no silicide or aluminide among them. They were listed beforehand, but the model was then changed after runs on closely related cycles, and a few weren't calculated. In rev-vdW-DF2 it grew the metal in 13 of 15 that did (7 if every adsorbate crowds every other, and 4 in RPBE), though two of those were only a Cu precursor's own decomposition. The count stayed at 13 until more of nitrogen's steps were added, which made it 14, but that came after these results had been seen, so the gain is no test. It grew the metal in just 2 of 12 more that had been set aside as poorer tests. It grew a conducting nitride in 2 of 10 that did, and only from 450 °C. Of 28 that gave an oxide, another nitride or nothing, it wrongly grew the conductor in 11 (4 with that crowding), and nothing in 14. With O₂ or O₃ as the only co-reactant, all 12 processes of Co, Cu, Ni and W really gave oxides, but it gave the metal in 7. It was off by a mean 122 K (23% of the absolute temperature; +89 K with its sign) in 11 lowest reported temperatures of growth, most of all on the nitrides, against 79 K for guessing their median. In 11 temperatures of decomposition, many only bounds and none on Cu or Ni, it was off by 264 K (51%; +264 K), or 135 K (26%; +84 K) with graphite, against 66 K. Those figures count as 650 °C the 2 that didn't grow below that, and the 7 that didn't decompose (1 with graphite)."], "members": [{"member": "NiAl(100)", "note": "No temperature can be given in RPBE. With shared crowding, none. The precursor's carbon has no sink in the model's main runs, so any that stays shuts the face, and limits the growth by assumption. A lack of deposition by the precursor alone, or a window's upper end, is therefore no sign that it's stable. In the other limit, if its carbon can also become graphite with no barrier, which may be too easy, the precursor alone first goes on depositing at 400 °C in rev-vdW-DF2. Only bare C atoms and chains become graphite, so any other fragments can jam the face, and delay that by over 100 K.", "rev-vdW-DF2": 673.0, "r²SCAN+rVV10": 723.0, "optB88-vdW": 673.0}, {"member": "NiAl(110)", "note": "No temperature can be given in RPBE. Any metal from the precursor by itself grows at this compound face's rates, though it would soon cover the face, so such growth may be false. The precursor's carbon has no sink in the model's main runs, so any that stays shuts the face, and limits the growth by assumption. A lack of deposition by the precursor alone, or a window's upper end, is therefore no sign that it's stable. In the other limit, if its carbon can also become graphite with no barrier, which may be too easy, the precursor alone first goes on depositing at 225 °C in rev-vdW-DF2. Only bare C atoms and chains become graphite, so any other fragments can jam the face, and delay that by over 100 K.", "rev-vdW-DF2": 498.0, "r²SCAN+rVV10": 623.0, "optB88-vdW": 523.0}, {"member": "Ni₂Al₃(10-11)", "note": "No temperature can be given in RPBE. With shared crowding, none. The precursor's carbon has no sink in the model's main runs, so any that stays shuts the face, and limits the growth by assumption. A lack of deposition by the precursor alone, or a window's upper end, is therefore no sign that it's stable. In the other limit, if its carbon can also become graphite with no barrier, which may be too easy, the precursor alone first goes on depositing at 400 °C in rev-vdW-DF2. Only bare C atoms and chains become graphite, so any other fragments can jam the face, and delay that by over 100 K.", "rev-vdW-DF2": 673.0, "r²SCAN+rVV10": 723.0, "optB88-vdW": 673.0}], "agreement": {"margin": 25.0, "all methods": {"on_each_member's_sign": {"agree": 3, "disagree": 0}, "on_each_pair's_order": {"agree": 2, "disagree": 0, "too_close_to_tell": 1}}, "r²SCAN+rVV10 against rev-vdW-DF2": {"on_each_member's_sign": {"agree": 3, "disagree": 0}, "on_each_pair's_order": {"agree": 2, "disagree": 0, "too_close_to_tell": 1}, "mean_difference": 75.0, "mean_absolute_difference_as_percent_of_the_mean_size": 12.2, "mean_absolute_difference_in_changes_between_members_as_percent_of_their_mean_size": 42.9}, "optB88-vdW against rev-vdW-DF2": {"on_each_member's_sign": {"agree": 3, "disagree": 0}, "on_each_pair's_order": {"agree": 2, "disagree": 0, "too_close_to_tell": 1}, "mean_difference": 8.33, "mean_absolute_difference_as_percent_of_the_mean_size": 1.4, "mean_absolute_difference_in_changes_between_members_as_percent_of_their_mean_size": 14.3}}}, {"quantity": "the width of the film's window of self-limited growth up to 400 °C, in K (25 for each temperature in it)", "methods_and_checks": ["Our own mean-field simulations of thermal ALD on one face of the film, every 25 °C from 50 to 650 °C, with rate constants from plane-wave DFT: rev-vdW-DF2's structures and vibrations, and each functional's single points. Doses are 10 Pa of the precursor for 2 s and 100 Pa of each co-reactant for 10 s. optB88-vdW is close kin to rev-vdW-DF2, and RPBE has no dispersion, which can give a molecule a false barrier to landing. The model has only the film's own surface and buries free carbon only where a quantity says so, so it can miss the decomposition that ends a real window. It assumes that by-products never return, so that an uphill cycle can run, that a dose of Si or B limits itself, and that just one layer of a compound film can react in a cycle, and mixes freely. It also assumes that H and a co-reactant's own species don't crowd the precursor's, though in DFT's layers they do. Many windows rest on that, so a note gives rev-vdW-DF2's value with shared crowding where it differs. Each cycle has its own list of steps, whose choice can change a carbon-bearing precursor's growth hundreds of times, and decide whether there is any. A full layer can jam, since a step's products need their whole size in it, which can give a false lack of growth. Growth can be very sensitive to those sizes: making one residue 7% smaller cut one cycle's a hundredfold, and giving fragments that differ only in H their own sizes, in place of one, moved some onsets by over 200 K, in several functionals alike. Growth counts as the film's where it's near its composition, the precursor doesn't go on depositing with its residues, and no one foreign solid stays favoured, with over one atom a nm² of its foreign elements on the face, through all the doses (in unlimited growth, the precursor's) of the last cycle, or of most of the last ones where they swing. One usually is after some dose, so a real film may be impure. Growth doesn't count as self-limited where a longer dose of the precursor, or of a co-reactant with Al or Zn, was found to raise the deposit steeply, to several layers. All four functionals put every checked deposition from a halide, a carbonyl or RuO4 too far uphill, by about half of its enthalpy's mean size, so a lack of growth, or etching, may be false even where they agree. This model missed our pass mark against published processes (70% of each outcome right, and temperatures within 50 K, better than guessing their median and 75% in order). So did an earlier version, whose cases guided its changes. It ran at its own doses, on flat faces, and is fitted to no case, but wasn't built blind to any. Growth counted, self-limited or not, at any temperature that the paper tried, unless one foreign solid stayed favoured. The figures are rev-vdW-DF2's. Its new cases are too few for a pass. Of 6 processes that grew the metal, it grew it in 3, but all of those are just old cases with one more dose. In 6 that grew an oxide or a nitride, it grew no metal, but nothing else either. For 7 precursors, its temperatures of decomposition were a mean 219 K from the published ones (42% of the absolute temperature; +162 K with its sign), or 120 K (23%; +40 K) if their carbon can become graphite, against 85 K for guessing their median. Many of the published ones are only upper bounds, and one is disputed. On the old cases, which are no test of the changes, it grew the metal in 19 of the 24 that did (RPBE in 4, and rev-vdW-DF2 in 2 if every adsorbate crowds every other), and wrongly in 3 of the 11 that didn't. It was off by 78 K (16%; +58 K) in 18 lowest reported temperatures of growth, against 47 K for guessing, and by 267 K (50%; +255 K) in 8 of decomposition, or 126 K (24%; +37 K) with graphite, against 86 K. Temperatures outside 50 to 650 °C count as those ends, and without graphite 9 of the 15 precursors didn't decompose below 650 °C. Most of the processes that grew the metal burn the ligands of Ru, Rh or Ir, and none confirms the model's growth from a chloride, or of a silicide or an aluminide. The model also missed our pass mark on published processes for Co, Cu, Ni, Pt, W and four nitrides, with no silicide or aluminide among them. They were listed beforehand, but the model was then changed after runs on closely related cycles, and a few weren't calculated. In rev-vdW-DF2 it grew the metal in 13 of 15 that did (7 if every adsorbate crowds every other, and 4 in RPBE), though two of those were only a Cu precursor's own decomposition. The count stayed at 13 until more of nitrogen's steps were added, which made it 14, but that came after these results had been seen, so the gain is no test. It grew the metal in just 2 of 12 more that had been set aside as poorer tests. It grew a conducting nitride in 2 of 10 that did, and only from 450 °C. Of 28 that gave an oxide, another nitride or nothing, it wrongly grew the conductor in 11 (4 with that crowding), and nothing in 14. With O₂ or O₃ as the only co-reactant, all 12 processes of Co, Cu, Ni and W really gave oxides, but it gave the metal in 7. It was off by a mean 122 K (23% of the absolute temperature; +89 K with its sign) in 11 lowest reported temperatures of growth, most of all on the nitrides, against 79 K for guessing their median. In 11 temperatures of decomposition, many only bounds and none on Cu or Ni, it was off by 264 K (51%; +264 K), or 135 K (26%; +84 K) with graphite, against 66 K. Those figures count as 650 °C the 2 that didn't grow below that, and the 7 that didn't decompose (1 with graphite)."], "members": [{"member": "NiAl(100)", "note": "The precursor's carbon has no sink in the model's main runs, so any that stays shuts the face, and limits the growth by assumption. A lack of deposition by the precursor alone, or a window's upper end, is therefore no sign that it's stable. In the other limit, if its carbon can also become graphite with no barrier, which may be too easy, the precursor alone first goes on depositing at 400 °C in rev-vdW-DF2. Only bare C atoms and chains become graphite, so any other fragments can jam the face, and delay that by over 100 K.", "rev-vdW-DF2": 0.0, "r²SCAN+rVV10": 0.0, "optB88-vdW": 0.0, "RPBE": 0.0}, {"member": "NiAl(110)", "note": "Any metal from the precursor by itself grows at this compound face's rates, though it would soon cover the face, so such growth may be false. The precursor's carbon has no sink in the model's main runs, so any that stays shuts the face, and limits the growth by assumption. A lack of deposition by the precursor alone, or a window's upper end, is therefore no sign that it's stable. In the other limit, if its carbon can also become graphite with no barrier, which may be too easy, the precursor alone first goes on depositing at 225 °C in rev-vdW-DF2. Only bare C atoms and chains become graphite, so any other fragments can jam the face, and delay that by over 100 K. Growth counts as self-limited at 375 °C in rev-vdW-DF2, though it's unlimited at a lower temperature. Only thresholds tell the two apart, so it may still rise in step with the dose.", "rev-vdW-DF2": 0.0, "r²SCAN+rVV10": 50.0, "optB88-vdW": 0.0, "RPBE": 0.0}, {"member": "Ni₂Al₃(10-11)", "note": "The precursor's carbon has no sink in the model's main runs, so any that stays shuts the face, and limits the growth by assumption. A lack of deposition by the precursor alone, or a window's upper end, is therefore no sign that it's stable. In the other limit, if its carbon can also become graphite with no barrier, which may be too easy, the precursor alone first goes on depositing at 400 °C in rev-vdW-DF2. Only bare C atoms and chains become graphite, so any other fragments can jam the face, and delay that by over 100 K.", "rev-vdW-DF2": 0.0, "r²SCAN+rVV10": 0.0, "optB88-vdW": 0.0, "RPBE": 0.0}], "agreement": {"margin": 25.0, "all methods but RPBE": {"on_each_member's_sign": {"agree": 0, "disagree": 0, "too_close_to_tell": 3}, "on_each_pair's_order": {"agree": 0, "disagree": 0, "too_close_to_tell": 3}}, "all methods": {"on_each_member's_sign": {"agree": 0, "disagree": 0, "too_close_to_tell": 3}, "on_each_pair's_order": {"agree": 0, "disagree": 0, "too_close_to_tell": 3}}, "r²SCAN+rVV10 against rev-vdW-DF2": {"on_each_member's_sign": {"agree": 0, "disagree": 0, "too_close_to_tell": 3}, "on_each_pair's_order": {"agree": 0, "disagree": 0, "too_close_to_tell": 3}, "mean_difference": 16.7, "mean_absolute_difference_as_percent_of_the_mean_size": null, "mean_absolute_difference_in_changes_between_members_as_percent_of_their_mean_size": null}, "optB88-vdW against rev-vdW-DF2": {"on_each_member's_sign": {"agree": 0, "disagree": 0, "too_close_to_tell": 3}, "on_each_pair's_order": {"agree": 0, "disagree": 0, "too_close_to_tell": 3}, "mean_difference": 0.0, "mean_absolute_difference_as_percent_of_the_mean_size": null, "mean_absolute_difference_in_changes_between_members_as_percent_of_their_mean_size": null}, "RPBE against rev-vdW-DF2": {"on_each_member's_sign": {"agree": 0, "disagree": 0, "too_close_to_tell": 3}, "on_each_pair's_order": {"agree": 0, "disagree": 0, "too_close_to_tell": 3}, "mean_difference": 0.0, "mean_absolute_difference_as_percent_of_the_mean_size": null, "mean_absolute_difference_in_changes_between_members_as_percent_of_their_mean_size": null}}}]}